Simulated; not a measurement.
{"material": "amorphous Sn₄₂In₃₁Ga₂₇ oxide", "nominal_atomic_percent": {"Ga": 9.96, "In": 11.44, "O": 63.1, "Sn": 15.5}, "how_its_cells_were_made": "The learned potential PET-MAD-S 1.6 cooled 6 melts of about 102 atoms (starting temperature 3400 to 3900 K) at 75 to 86 K/ps, with its pressure corrected to DFT's, to 45% of their starting temperature, and then to 300 K in a few ps. VASP, in r²SCAN+rVV10 without spin, then relaxed each glass's atoms and volume at 0 K. Springs kept the hot anions from pairing. So fast a quench leaves more disorder than a real glass has, and the composition may really crystallise or unmix.", "cell": "Number 4 of 6. One cell's values scatter about the glass's.", "atoms_in_the_cell": {"Ga": 10, "In": 12, "O": 65, "Sn": 16}, "structure": {"method": "A learned potential's quench, last relaxed in r²SCAN+rVV10 by our DFT code.", "cubic_cell_side_angstrom": 10.941, "positions_angstrom": {"Ga": [[6.89, 2.67, 4.25], [5.37, 2.57, 7.55], [1.94, 9.94, 3.21], [10.52, 1.95, 2.79], [2.67, 10.17, 0.07], [7.33, 9.55, 10.43], [9.36, 10.09, 4.49], [10.03, 7.42, 5.61], [7.25, 7.72, 3.77], [8.47, 7.3, 8.24]], "In": [[4.81, 4.72, 1.98], [1.7, 0.74, 8.66], [10.44, 10.69, 0.7], [10.39, 2.85, 9.9], [5.58, 10.32, 5.11], [2.3, 6.59, 4.51], [5.28, 1.25, 0.1], [5.02, 7.32, 7.13], [9.73, 2.32, 6.62], [9.43, 4.8, 3.85], [10.62, 7.67, 2.14], [3.14, 4.05, 9.41]], "O": [[10.13, 8.44, 4.12], [7.05, 6.58, 7.28], [8.92, 5.17, 1.74], [6.53, 3.88, 2.92], [0.97, 1.72, 7.0], [1.27, 3.19, 2.28], [8.08, 5.98, 9.61], [8.2, 3.49, 5.4], [4.89, 5.66, 9.32], [9.79, 7.51, 0.16], [3.07, 2.23, 4.53], [1.29, 10.19, 5.05], [9.0, 8.46, 6.68], [3.45, 4.96, 3.61], [3.18, 4.81, 0.52], [9.68, 1.1, 8.55], [8.26, 3.31, 10.31], [9.99, 5.58, 5.73], [7.03, 1.58, 1.22], [3.89, 10.29, 3.84], [6.84, 3.78, 7.69], [1.72, 5.66, 8.78], [3.03, 10.52, 7.37], [2.55, 8.12, 3.14], [4.35, 8.35, 8.89], [3.6, 8.7, 0.55], [6.58, 0.93, 3.99], [8.23, 7.72, 2.24], [3.69, 0.31, 9.83], [1.34, 6.89, 0.71], [5.82, 10.02, 1.62], [8.46, 10.14, 0.77], [10.31, 1.79, 0.86], [5.82, 9.25, 6.85], [6.26, 10.81, 9.69], [5.5, 8.08, 4.09], [4.39, 2.56, 1.56], [4.95, 6.84, 1.62], [1.63, 2.56, 9.7], [7.59, 9.57, 4.13], [1.92, 4.88, 5.79], [5.6, 3.21, 5.5], [8.48, 9.05, 9.05], [1.04, 10.46, 10.28], [9.34, 0.22, 5.99], [7.76, 6.11, 4.53], [0.43, 5.87, 3.12], [1.18, 0.86, 3.2], [0.87, 7.34, 6.11], [10.78, 2.49, 4.71], [6.61, 7.88, 10.7], [8.94, 2.92, 2.97], [3.34, 7.84, 6.0], [2.94, 0.09, 1.64], [0.07, 4.63, 10.92], [10.3, 6.72, 8.3], [5.23, 2.88, 9.58], [3.68, 3.35, 7.4], [4.96, 5.6, 5.97], [5.5, 0.86, 7.06], [6.5, 4.93, 0.57], [9.42, 0.28, 3.02], [0.6, 9.49, 1.95], [10.33, 3.84, 7.93], [0.53, 9.75, 7.84]], "Sn": [[1.42, 4.99, 1.48], [6.9, 5.0, 6.03], [7.44, 10.91, 2.39], [2.81, 1.9, 2.47], [0.23, 6.43, 10.06], [9.54, 10.18, 7.75], [4.46, 8.72, 2.5], [6.69, 4.46, 9.54], [1.91, 9.05, 6.6], [3.72, 4.01, 5.46], [1.4, 1.31, 5.19], [7.87, 3.43, 1.35], [0.51, 5.33, 7.16], [7.99, 6.59, 0.62], [4.86, 10.32, 8.3], [4.67, 7.25, 10.58]]}}, "density": {"method": "The volume that VASP's r²SCAN+rVV10 gave after the learned potential's quench.", "known_error": "It was 4% from the measured density (root mean square) in 45 oxide glasses and dense films.", "g_per_cm3": 6.36}, "thermal_conductivity": {"method": "Calculated by the harmonic theory of Allen and Feldman, in r²SCAN+rVV10 without spin, by our plane-wave PAW DFT code. That relaxed the cell's atoms again at its volume, to 0.003 eV/Å, and found its force constants by perturbation theory, at 500 eV and Γ. They were interpolated to 4×4×4 wavevectors, with the long-ranged forces of the Born charges. A mode's diffusivity sums its couplings to the others by the heat flux, and we gave that sum's delta function a Gaussian's standard deviation of 1 meV, which is four spacings of the lower half of the modes. The modes have Bose–Einstein statistics, and the structure is frozen at every temperature. Anharmonicity, the long free paths of sound waves, any electrons' heat and a film's interfaces are left out.", "known_error": "It usually reads low, and it failed its check on films. For about 55 bulk oxide glasses at room temperature, it gave a median 0.8 of the measured value, and 0.65 to 1.1 for eight in ten. About a quarter of those were measured as diffusivities, which we multiplied by our own heat capacities. For 19 oxide and nitride films the median was 0.8 too, but that range was 0.5 to 1.6, and it predicted the changes between one laboratory's films no better than assuming none. In–Zn and In–Ga–Zn oxides read 0.45 to 0.75, and no oxide of Hf or Zr could be checked. Other temperatures are nearly unchecked, and the cold values can be much lower still, as Si₃N₄'s was at 100 K.", "at_300_k_w_per_m_k": 0.781, "along_x_y_and_z_at_300_k_w_per_m_k": [0.688, 0.777, 0.88], "by_temperature_w_per_m_k": {"100 K": 0.428, "150 K": 0.569, "200 K": 0.666, "250 K": 0.734, "300 K": 0.781, "400 K": 0.84, "500 K": 0.872, "600 K": 0.891}}, "dielectric_response": {"method": "Perturbation theory in r²SCAN+rVV10 by our DFT code, on a shifted 2×2×2 mesh, with the ions' part from the harmonic modes at Γ. One soft mode can dominate that part in a cell.", "known_error": "These weren't themselves checked against measurements. In 356 oxide cells both constants were a median 2% above those of a method in VASP, whose static constant erred by about 25% against measured oxides. That one was 1.6 to 1.8 times too high for five of nine films with much La or Zr, and only 0.4 to 0.6 of the four highest measured constants, those of Nb₂O₅, SrTa₂O₆, LaLuO₃ and a bismuth borate.", "electronic_dielectric_constant": 4.17, "static_dielectric_constant": 13.9, "mean_born_charges_e": {"Ga": 3.06, "In": 3.4, "O": -2.06, "Sn": 3.92}}, "run_times": ["r²SCAN+rVV10 relaxation, perturbation theory with a field and Allen–Feldman sums in our DFT code (103 atoms): 769 s on 16 vCPUs (AMD EPYC)."]}